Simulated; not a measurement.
{"formula": "MgVPt2", "space_group": "P4/mmm", "property": "plasma frequency and Fermi velocity", "method": {"name": "r²SCAN", "program": "The DFT code and BoltzTraP2 26.3.1", "known_error": "In our tests on 28 metals, its plasma frequencies missed the measured ones by 13% in the median and were mostly too high, most of all in the magnets Fe and FeSn, at 1.7 and 2.6 times the measured."}, "notes": ["BoltzTraP2 interpolated the bands from 717 irreducible k-points. The sums over the Fermi surface are at 300 K, without spin–orbit coupling, averaged over magnetic domains. The plasma frequency is Drude's, unscreened. All electrons are taken to have one mean free path λ, which isn't calculated. Correlations that make electrons heavier are left out.", "These are the figures of the magnetic order that is given, and can change much with that order.", "The remaining notes are on the crystal's structure and ground state.", "r²SCAN can give a metal moments that are too large, or that the real one lacks, and can choose the wrong order."], "caution": "The crystal's structure or ground state is in some doubt; see the notes after the results.", "values": {"plasma_frequency_eV": 3.58, "rms_fermi_velocity_1e5_m_per_s": 4.23, "resistivity_times_mean_free_path_1e-16_ohm_m2": 18.0, "lowest_plasma_frequency_eV": 3.44, "highest_plasma_frequency_eV": 3.65, "resistivity_times_mean_free_path_along_best_axis_1e-16_ohm_m2": 17.4, "resistivity_times_mean_free_path_along_worst_axis_1e-16_ohm_m2": 19.3}, "structure": {"cell": {"a": 2.84, "c": 7.426}, "sites": [["Mg", "1a", 0, 0, 0], ["V", "1b", 0, 0, 0.5], ["Pt", "2h", 0.5, 0.5, 0.2577]], "relaxed_in": "r²SCAN", "starting_structure": "a calculated one from the Alexandria database"}, "ground_state": {"method": "r²SCAN", "program": "dft", "energy_above_hull_meV_per_atom": 42, "magnetic_order": "antiferromagnetic"}, "notes_on_the_results": {"notes": ["The plasma frequency is 3.65 eV in the ab plane and 3.44 along c, with a root mean square of 3.58. On their own k-mesh, these sums have 0.41 states per eV and atom at the Fermi level.", "The resistivity times λ is 17.4 × 10⁻¹⁶ Ω m² in the ab plane and 19.3 along c, with a harmonic mean of 18.0.", "The remaining notes are on the crystal's structure and ground state.", "In its magnetic order, a distortion strains the crystal by up to 0.3%, which is averaged out in the structure that is given."]}, "run_times": {"this_property": ["r²SCAN single point with band energies, 6 runs (8 atoms, 720 k-points, spin-polarised): from 17 s (bands at 113 k-points) to 31 s (bands at 320 k-points) on 16 vCPUs (AMD EPYC), summing to 2.3 min.", "BoltzTraP2, band interpolation and Boltzmann transport, 3 runs (8 atoms, 16 bands): from 6 s (113 irreducible k-points) to 12 s (717 irreducible k-points) on 4 vCPUs (Intel Xeon), summing to 26 s.", "Together these used 39 vCPU-minutes."]}}